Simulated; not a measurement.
{"material": "amorphous SiO₂/largely crystalline HfO₂ with an oxide layer of 75% Mg and 25% Sc", "family": "dipole layers between amorphous silica and largely crystalline hafnia", "design": {"dopant": "Mg", "codopant": "Sc", "share": 25}, "added_cations_1e14_per_cm2": {"Mg": 5.44, "Sc": 1.81}, "method": "Learned potentials made this structure. NEP89 quenched the two films, and PET-MAD relaxed them, and then, with every mass set to 25 u, melted the middle of the stack at 5000 K, held it at 3200 K for 4.5 ps, cooled it to 1400 K in 9 ps and then to 100 K, and relaxed it. r²SCAN at 500 eV (PAW, Γ point, dipole correction) then relaxed it for up to 12 steps, towards 0.12 eV/Å. Atoms tagged 0 stayed where the potentials put them, and those tagged 2 moved as one body. The undoped stacks' and crystalline oxides' values were calculated beforehand in the DFT code, with the same PAW files. A threshold shift is the vacuum step of a blank, which is the same stack with a layer of HfO₂, less this stack's.", "check_against_measurements": "This method missed its check: for six elements, differences between mean shifts were 0.32 V off, where 0.25 was allowed and predicting no change gives 0.44. That supports a large change's direction, and not its size. The other quantities are unchecked. Measured with Sc alone, in other stacks: −0.05 V for a whole film of its oxide, with fixed charge taken out (Adachi et al., ECS Transactions 11(4), 157, 2007).", "limits": "There is no silicon channel, gate metal or fixed charge, and the layer was put at the interface by hand. The potentials have no explicit long-range electrostatics. PET-MAD's energies favour large dipoles more than r²SCAN's do, so it probably exaggerates differences between layers. The slab's free faces can set its gap. The melt's height is fixed by an assumed volume for each oxide, which the added thickness mostly repeats.", "note": "This is one small glass. Its step scatters from glass to glass by 0.6 to 1.2 V, depending on the layer, so only the mean of many is a prediction. A state's shares are as the DFT code divides it among the atoms, and another division would give other shares.", "zero_of_the_shifts": "The blank only adds HfO₂ to HfO₂, which should shift nothing, yet its vacuum step lies 0.26 ± 0.05 V from that of the stack with no layer, for an unknown cause. So the zero of these shifts is unsure by about that much, and those from the blank were mostly more negative than the measured ones.", "threshold_shift_of_all_cells_V": {"mean": -0.385, "standard_error": 0.079, "cells": 128, "mean_from_the_stack_with_no_layer": -0.121}, "r2SCAN": {"vacuum_step_hafnia_less_silica_eV": -1.046, "slab_gap_eV": 3.814, "highest_filled_state_shares": {"Si": 0.04, "O": 0.94, "Hf": 0.0, "Mg": 0.02, "Sc": 0.0}, "lowest_empty_state_shares": {"Si": 0.36, "O": 0.52, "Hf": 0.02, "Mg": 0.03, "Sc": 0.08}, "threshold_shift_V": -0.498, "largest_force_left_eV_per_angstrom": 0.549, "dopants": {"Mg": {"effective_coordination_number": 4.44, "oxygen_bond_angstrom": 2.047, "share_of_its_oxygens_on_Si": 0.42, "share_of_its_oxygens_on_Hf": 0.62}, "Sc": {"effective_coordination_number": 5.65, "oxygen_bond_angstrom": 2.115, "share_of_its_oxygens_on_Si": 0.4, "share_of_its_oxygens_on_Hf": 0.7}}, "Si_O_Si_bridges": 41, "oxygens_on_one_Si": 13, "O_O_bonds": 0}, "structure_from_the_learned_potentials": {"cell_angstrom": [10.5, 10.5, 28.0], "elements": "Si O Si Si Si O O O O Si O O Si O O O O O Si O O Si O O Si Si O Si O Si O O O O Si O O Si O Si O O O Si Si O Si Si Si O Si O O O Si O O O O O O O O Si O O O O O Si O O Hf O Hf O O O O O O Hf O O O Hf Hf O Hf O O Hf Hf Hf O O Hf O Hf O O Hf Hf Hf O Hf O O O Hf O O Hf Hf Hf O O O O O O Hf O O Hf O O O O O O O O O O Hf O O Hf Hf O O O O Mg O O Mg O O O Sc O Mg O Mg Sc Mg Mg O O", "tags": "00001001110001000001110011011001110110111000011011000011100110111100100022121212221221212222211121112112212222112212212112211122222111111211111111111111111111111", "positions_angstrom": [[8.664, 9.329, 6.163], [10.185, 8.838, 6.102], [7.684, 6.596, 6.016], [7.259, 2.282, 8.442], [8.021, 8.919, 11.576], [2.057, 10.131, 6.084], [5.978, 1.662, 7.648], [4.454, 7.245, 12.122], [5.171, 3.659, 13.856], [2.735, 2.357, 9.055], [9.453, 3.037, 5.169], [3.985, 9.291, 7.559], [4.941, 5.082, 6.189], [10.152, 10.486, 9.24], [10.035, 4.465, 7.418], [1.264, 8.725, 8.147], [8.048, 9.364, 7.683], [1.68, 3.224, 8.215], [7.469, 8.053, 8.482], [3.796, 5.681, 15.121], [3.624, 7.213, 9.452], [3.525, 9.839, 14.722], [6.226, 5.941, 5.673], [8.746, 0.332, 5.552], [5.228, 4.298, 9.079], [4.348, 6.591, 10.732], [8.416, 2.32, 7.326], [9.201, 0.84, 10.229], [4.142, 3.132, 9.27], [5.539, 1.998, 6.102], [4.389, 0.881, 5.832], [0.84, 5.027, 14.797], [0.309, 8.213, 10.61], [7.787, 1.332, 9.621], [3.386, 0.126, 6.873], [2.009, 2.416, 10.565], [0.49, 4.607, 9.916], [2.026, 5.938, 6.036], [8.836, 10.334, 11.448], [3.755, 4.269, 14.284], [6.737, 3.705, 9.034], [6.88, 1.986, 5.179], [7.811, 8.13, 5.414], [4.512, 8.522, 8.86], [0.859, 4.606, 8.332], [9.942, 2.18, 10.773], [0.623, 3.28, 10.893], [1.22, 8.806, 6.526], [1.226, 5.115, 13.228], [5.12, 5.242, 10.418], [9.922, 4.499, 5.789], [8.8, 5.603, 5.394], [1.813, 5.718, 7.637], [5.887, 7.891, 8.341], [0.119, 8.005, 12.22], [0.508, 3.906, 12.377], [6.767, 9.324, 12.537], [4.932, 5.23, 7.792], [3.539, 5.602, 5.57], [2.015, 10.125, 10.34], [3.498, 10.102, 13.115], [0.9, 5.006, 5.273], [4.838, 9.408, 10.13], [0.853, 9.387, 9.574], [7.774, 8.242, 10.092], [0.589, 9.307, 13.091], [4.967, 3.49, 5.878], [1.839, 7.519, 5.783], [0.824, 6.591, 12.654], [8.409, 1.913, 5.755], [7.998, 6.759, 7.63], [3.024, 1.074, 8.117], [6.341, 5.193, 21.305], [7.453, 3.443, 21.015], [5.085, 0.014, 18.652], [10.174, 10.441, 20.817], [0.98, 6.842, 17.101], [7.783, 1.694, 22.829], [8.519, 4.245, 14.24], [4.974, 1.691, 22.781], [10.173, 3.436, 20.813], [3.677, 10.44, 22.404], [8.999, 1.485, 18.324], [2.205, 10.44, 21.012], [7.454, 10.445, 21.015], [2.104, 8.53, 17.365], [1.089, 1.69, 21.294], [5.92, 5.219, 19.101], [1.091, 8.69, 21.297], [2.533, 8.692, 22.827], [2.532, 1.693, 22.82], [8.929, 3.441, 22.402], [1.091, 5.189, 21.295], [10.072, 3.416, 18.612], [8.834, 9.718, 15.696], [8.758, 6.657, 16.922], [6.342, 8.695, 21.303], [9.06, 8.782, 18.531], [10.092, 6.778, 18.656], [0.789, 5.176, 19.177], [4.925, 10.443, 20.821], [4.827, 7.178, 18.758], [2.276, 5.23, 16.619], [8.928, 10.443, 22.404], [7.785, 5.192, 22.831], [2.075, 1.793, 16.485], [10.227, 1.692, 22.773], [4.975, 5.192, 22.78], [2.203, 6.94, 21.013], [6.339, 1.694, 21.304], [3.401, 4.518, 18.076], [4.956, 9.077, 14.956], [3.677, 6.94, 22.405], [3.675, 3.44, 22.404], [10.261, 0.033, 18.726], [10.172, 6.94, 20.813], [4.975, 8.69, 22.777], [6.48, 10.242, 17.169], [2.532, 5.19, 22.826], [3.46, 0.73, 15.524], [6.166, 1.679, 19.193], [8.931, 6.941, 22.405], [7.785, 8.697, 22.831], [0.863, 1.753, 19.19], [4.802, 3.278, 18.636], [0.929, 3.548, 17.062], [4.924, 6.941, 20.82], [10.227, 5.189, 22.77], [4.924, 3.441, 20.822], [2.204, 3.442, 21.009], [10.227, 8.686, 22.773], [7.18, 7.914, 15.048], [0.97, 8.571, 19.136], [6.095, 8.704, 19.255], [8.788, 5.14, 19.0], [7.788, 8.594, 17.027], [3.547, 6.989, 17.163], [7.453, 6.944, 21.02], [6.849, 3.45, 14.925], [7.365, 5.14, 17.561], [3.761, 1.584, 18.106], [0.61, 1.599, 15.145], [6.143, 3.355, 17.081], [1.084, 10.39, 17.153], [10.108, 3.453, 15.304], [7.146, 1.473, 15.101], [2.805, 4.684, 13.013], [7.396, 1.62, 17.219], [8.976, 7.867, 12.434], [3.678, 9.026, 18.539], [2.286, 8.947, 15.335], [6.96, 9.957, 14.588], [6.623, 5.418, 15.568], [8.313, 6.22, 14.833], [6.22, 7.119, 17.343], [0.197, 10.132, 15.037], [5.309, 7.051, 15.502], [4.852, 9.19, 11.995], [1.904, 10.452, 12.152], [2.971, 3.419, 15.462], [8.695, 3.648, 16.888]]}, "structure_after_r2SCAN": {"cell_angstrom": [10.5, 10.5, 28.0], "elements": "Si O Si Si Si O O O O Si O O Si O O O O O Si O O Si O O Si Si O Si O Si O O O O Si O O Si O Si O O O Si Si O Si Si Si O Si O O O Si O O O O O O O O Si O O O O O Si O O Hf O Hf O O O O O O Hf O O O Hf Hf O Hf O O Hf Hf Hf O O Hf O Hf O O Hf Hf Hf O Hf O O O Hf O O Hf Hf Hf O O O O O O Hf O O Hf O O O O O O O O O O Hf O O Hf Hf O O O O Mg O O Mg O O O Sc O Mg O Mg Sc Mg Mg O O", "tags": "00001001110001000001110011011001110110111000011011000011100110111100100022121212221221212222211121112112212222112212212112211122222111111211111111111111111111111", "positions_angstrom": [[8.664, 9.329, 6.163], [10.185, 8.838, 6.102], [7.684, 6.596, 6.016], [7.259, 2.282, 8.442], [8.18, 8.946, 11.431], [2.057, 10.131, 6.084], [5.978, 1.662, 7.648], [4.964, 7.314, 12.206], [5.423, 3.89, 13.242], [2.77, 2.365, 9.029], [9.453, 3.037, 5.169], [3.985, 9.291, 7.559], [4.941, 5.082, 6.189], [10.239, 10.683, 9.076], [10.035, 4.465, 7.418], [1.264, 8.725, 8.147], [8.048, 9.364, 7.683], [1.68, 3.224, 8.215], [7.469, 8.053, 8.482], [4.112, 5.791, 14.744], [3.716, 7.232, 9.688], [3.763, 9.968, 14.294], [6.226, 5.941, 5.673], [8.746, 0.332, 5.552], [5.256, 4.322, 9.087], [4.462, 6.535, 10.933], [8.416, 2.32, 7.326], [9.284, 0.918, 10.151], [4.156, 3.162, 9.26], [5.539, 1.998, 6.102], [4.389, 0.881, 5.832], [1.161, 5.297, 14.366], [0.196, 8.346, 10.397], [7.823, 1.375, 9.639], [3.386, 0.126, 6.873], [2.049, 2.379, 10.541], [0.513, 4.629, 9.909], [2.026, 5.938, 6.036], [9.058, 10.329, 11.32], [4.037, 4.438, 13.828], [6.756, 3.712, 9.007], [6.88, 1.986, 5.179], [7.811, 8.13, 5.414], [4.512, 8.522, 8.86], [0.859, 4.606, 8.332], [9.983, 2.242, 10.803], [0.699, 3.297, 10.849], [1.22, 8.806, 6.526], [1.547, 5.357, 12.827], [5.226, 5.237, 10.435], [9.922, 4.499, 5.789], [8.8, 5.603, 5.394], [1.813, 5.718, 7.637], [5.887, 7.891, 8.341], [0.256, 8.167, 11.998], [0.839, 3.958, 12.3], [6.914, 9.498, 12.22], [4.932, 5.23, 7.792], [3.539, 5.602, 5.57], [2.013, 10.18, 10.319], [3.621, 10.551, 12.805], [0.9, 5.006, 5.273], [4.844, 9.528, 10.025], [0.868, 9.524, 9.484], [7.877, 8.183, 10.038], [0.696, 9.459, 12.855], [4.967, 3.49, 5.878], [1.839, 7.519, 5.783], [1.059, 6.77, 12.231], [8.409, 1.913, 5.755], [7.998, 6.759, 7.63], [3.024, 1.074, 8.117], [6.617, 5.324, 20.434], [7.728, 3.574, 20.143], [5.15, 0.238, 17.716], [10.45, 10.572, 19.946], [0.986, 7.131, 16.27], [8.059, 1.825, 21.957], [8.895, 4.497, 13.409], [5.25, 1.821, 21.909], [10.449, 3.567, 19.942], [3.952, 10.571, 21.532], [9.114, 1.719, 17.686], [2.48, 10.57, 20.14], [7.73, 10.576, 20.144], [2.279, 8.655, 16.656], [1.365, 1.821, 20.423], [6.155, 5.372, 18.268], [1.367, 8.821, 20.425], [2.808, 8.822, 21.955], [2.807, 1.824, 21.949], [9.204, 3.571, 21.53], [1.366, 5.32, 20.424], [10.167, 3.509, 17.801], [9.028, 10.085, 15.582], [8.838, 6.896, 16.248], [6.617, 8.825, 20.432], [9.158, 8.849, 18.0], [10.224, 6.968, 17.845], [1.066, 5.36, 18.199], [5.201, 10.574, 19.949], [4.994, 7.318, 17.946], [2.27, 5.364, 16.198], [9.204, 10.574, 21.532], [8.061, 5.322, 21.96], [2.23, 1.911, 16.019], [10.502, 1.822, 21.902], [5.251, 5.323, 21.908], [2.479, 7.071, 20.142], [6.614, 1.824, 20.433], [3.515, 4.435, 17.404], [5.217, 9.258, 14.21], [3.953, 7.07, 21.534], [3.95, 3.571, 21.532], [10.288, 0.113, 17.846], [10.447, 7.07, 19.942], [5.25, 8.821, 21.905], [6.546, 10.472, 16.269], [2.808, 5.321, 21.954], [3.741, 0.568, 15.451], [6.39, 1.79, 18.302], [9.206, 7.072, 21.533], [8.06, 8.828, 21.959], [1.096, 1.827, 18.234], [5.074, 3.453, 17.833], [1.001, 3.594, 16.281], [5.199, 7.072, 19.949], [10.502, 5.319, 21.899], [5.199, 3.572, 19.95], [2.48, 3.573, 20.137], [10.502, 8.817, 21.901], [7.497, 8.251, 14.498], [1.12, 8.773, 18.342], [6.406, 8.848, 18.311], [8.984, 5.234, 18.158], [7.771, 8.73, 16.557], [3.381, 6.952, 16.914], [7.729, 7.075, 20.149], [7.256, 3.683, 14.11], [7.538, 5.322, 16.697], [3.882, 1.804, 17.55], [0.96, 1.698, 14.372], [6.332, 3.58, 16.21], [1.189, 10.494, 16.348], [10.443, 3.568, 14.435], [7.539, 1.722, 14.349], [3.146, 5.103, 12.471], [7.591, 1.824, 16.448], [9.128, 7.881, 12.345], [3.911, 9.146, 17.786], [2.675, 8.848, 14.694], [7.134, 10.246, 14.19], [7.006, 5.673, 14.649], [8.665, 6.574, 14.026], [6.202, 7.202, 16.414], [0.196, 10.391, 14.579], [5.648, 7.192, 14.398], [4.982, 9.426, 11.878], [1.927, 10.918, 12.031], [3.172, 3.433, 14.774], [8.835, 3.789, 15.995]]}, "run_times": ["melt and quench of 2 cells with the learned potential PET-MAD, 64 runs (161 atoms): 1,972 to 5,791 s each on 4 vCPUs (AMD EPYC, Intel Xeon).", "r²SCAN relaxation, 128 runs (161 atoms): 85 to 767 s each on 16 vCPUs (AMD EPYC, Intel Xeon).", "HSE06 single point, 4 runs (161 atoms): 411 to 1,130 s each on 16 vCPUs (AMD EPYC, Intel Xeon)."]}